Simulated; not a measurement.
{"formula": "ZnCrPa2O8", "space_group": "C2/m", "property": "band gap", "method": {"name": "HSE06, without phonons or spin–orbit coupling, but for the values that name the coupling", "program": "dft", "known_error": "In our tests on 44 magnetic insulators of 3d metals, HSE06 missed the measured gap, mostly an edge of absorption, by 0.7 eV on average, and was usually too wide."}, "notes": ["Whether the gap is direct is judged in the zone of the magnetic cell, which is twice as large as the crystal's primitive cell and folds its bands.", "That is with the moments along c, and is only an estimate, since a magnet's band edges may be other states in the two methods.", "The remaining notes are on the crystal's structure and ground state.", "Few compounds of Pa have been made, so a missing competing phase is likelier than usual.", "r²SCAN can choose the wrong magnetic order, or give one to a crystal that really has none."], "structure": {"cell": {"a": 6.3, "b": 6.611, "c": 7.166, "beta": 91.76}, "sites": [["Zn", "2a", 0, 0, 0], ["Cr", "2c", 0, 0, 0.5], ["Pa", "4i", 0.4643, 0, 0.7486], ["O", "4i", 0.2889, 0, 0.4768], ["O", "4i", 0.2969, 0, 0.0203], ["O", "8j", 0.0314, 0.1908, 0.7123]], "relaxed_in": "r²SCAN", "starting_structure": "a calculated one from the Alexandria database"}, "values": {"band_gap_eV": 2.25, "gap_type": "indirect", "least_direct_gap_eV": 2.36, "band_gap_with_spin_orbit_eV": 2.22}, "ground_state": {"method": "r²SCAN", "program": "dft", "energy_above_hull_meV_per_atom": 151, "band_gap_eV": 0.64, "band_gap_with_spin_orbit_eV": 0.62, "magnetic_order": "antiferromagnetic"}, "notes_on_the_results": {"notes": ["The gap with spin–orbit coupling is HSE06's, less the 0.03 eV that the coupling takes from the gap in r²SCAN on this structure.", "The coupling changes the ground state's gap by at most a third, and on average narrows its direct gaps by under a third of the least one, so the bands are taken not to be inverted by it."]}, "run_times": {"this_property": ["HSE06 single point with band energies (24 atoms, 30 k-points, bands at 7 k-points, spin-polarised): 8.7 min on 16 vCPUs (Intel Xeon)."]}}